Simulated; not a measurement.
{"title": "Infrared bands of the groups that end α-quartz SiO₂(0001) with 9.7 F per nm²", "sort": "a face's ending", "surface": "α-quartz SiO₂(0001) with 9.7 F per nm²", "series": [{"series": "faces that are ended with F", "what_changes": "the surface", "here": "α-quartz SiO₂(0001) with 9.7 F per nm²"}], "method": {"structures": "The slab was cut from the bulk crystal, with five planes of Si. Its lowest layers are held at the bulk's places, and their cut bonds are capped with OH. Its top was annealed with the learned potential PET-MAD-S 1.6, and r²SCAN+rVV10 then chose among several forms. Its highest filled level lies at its back. r²SCAN+rVV10 in our DFT code relaxed the slab. The periodic cell is 12.88 by 12.88 Å at 120°, with about 10 Å of vacuum along z. For this record each method relaxed all but the 56 held atoms again, in that same cell, by our quasi-Newton optimiser on VASP's forces, to 0.015 eV/Å unless a doubt says otherwise.", "dft": "Plane-wave PAW DFT in VASP 6.6.1, with a cutoff of 520 eV, the Γ point alone, Gaussian smearing of 0.01 eV, a dipole correction, and no spin unless a note says so. A value is r²SCAN+rVV10's unless it names another method.", "vibrations": "Each method's force constants are from central differences of its forces, at ±0.03 Å, or ±0.015 Å for an H on C, N, O, F or another H. Only the atoms whose positions are listed move: the top's ending groups, and usually the atoms that hold them. The others are held in place, and atoms that a translation of the slab relates share their constants.", "bands": "A band gathers nearby modes with one assignment, and gives their summed intensity and their mean wavenumber, weighted by the intensities of r²SCAN+rVV10's modes. Another method's modes, and those with every moving H replaced by D, are matched by overlap, and left out where that is poor. Modes under 300 cm⁻¹ aren't given, nor the slab's own, nor most that are dark because like groups move out of phase. A band's coupling is the kinetic energy that the held neighbours would have as free masses, as a share of its own. It's stated from 4%, where the band is less sure, and the band is left out from 8%, or from 30% for a ligand's own motion. Some that are given still lie among the slab's own phonons, and would mix with them.", "assignments": "Our code makes the assignments, by each bond's share of the potential energy and the bends' kinetic energies. Shares are rough for bends, and for bonds in a ring or a bridge, so a name with a share under half is unsure too. “On” lists a group's bonded neighbours, and a dash says nothing of a bond's order. A skeletal bend changes the directions of the named atom's bonds to heavy atoms. Its share is scaled down above 1100 cm⁻¹, where such motion is mostly recoil. A force constant is the Cartesian one between the bond's two atoms, along the bond, and not a valence one.", "intensities": "An intensity is the usual double-harmonic one, per mole of cells, for only the named directions of the field. The normal one is from the slope of the whole cell's dipole, so it includes the slab's screening, and is that for a field in the vacuum. The in-plane one sums both directions, from PBEsol's Born charges by perturbation theory, with no dipole correction. These are rough on so few k-points, and what their sum misses zero by is taken off the slab's own heavy atoms."}, "known_errors": ["Against 27 measured bands of groups on oxides and nitrides, mostly as powders or films, r²SCAN+rVV10's wavenumbers (with anharmonicity for stretches of H, and otherwise harmonic) are a median 1.5% off, or 27 cm⁻¹, with 11 too high. 25 are within 6%, and the worst is 9% off. Of 24 differences of 20 cm⁻¹ or more between like bands, 19 have the right sign, and their median error is 60%. 2 more measured bands couldn't be matched with a calculated one. 1 hadn't finished, and couldn't turn the verdict. That missed our marks, which were a median of 2.5%, nine in ten within 6%, four signs in five, and differences to 50%.", "Intensities weren't checked on surfaces. In 21 measured bands of 8 small gases, r²SCAN+rVV10's are a median 18% off, and lie between 0.7 and 1.6 times the measured ones, which are themselves unsure by 10 to 20%.", "On 10 structures, letting one more shell of atoms move moved the bands above 1200 cm⁻¹ by a median of under 0.1% (at most 0.9%), and moved or split the lower ones by a median 0.7% (at most 7.4%). The former's intensities of over 10 km/mol changed by a median of under 1% (at most 87%).", "On 10 structures, a cutoff of 800 eV with finer grids (or on a metal a finer k-mesh and semicore shells) moved the bands above 1200 cm⁻¹ by a median 0.4% (at most 0.9%), and moved or split the lower ones by a median 0.2% (at most 2.1%). The former's intensities of over 10 km/mol changed by a median 3% (at most 25%).", "Wavenumbers are unscaled, and are for this one structure at rest, with its periodic images moving in phase. Overtones, Fermi resonances, line widths, temperature, other conformers and sites, and coupling to groups that are held are all left out."], "on_this_surface": {"moving_atoms": "Si₇F₁₄", "modes_given": "2 of 63", "bands": [{"assignment": "Si–F stretch of F on Si", "at": "F120 F121 F122 F123 F124 F125 F126", "modes": 1, "harmonic_per_cm": {"r²SCAN+rVV10": 1002, "rev-vdW-DF2": 964, "PBEsol": 978}, "normal_intensity_km_per_mol": {"r²SCAN+rVV10": 490, "rev-vdW-DF2": 470, "PBEsol": 440}, "in_plane_intensity_km_per_mol": {"PBEsol": 570}, "bond_Å": {"r²SCAN+rVV10": 1.564, "rev-vdW-DF2": 1.579, "PBEsol": 1.574}, "force_constant_eV_per_Å2": 34.8}, {"assignment": "Si–F stretch of F on Si", "at": "F127 F128 F129 F130 F131 F132 F133", "modes": 1, "harmonic_per_cm": {"r²SCAN+rVV10": 934, "rev-vdW-DF2": 903, "PBEsol": 919}, "normal_intensity_km_per_mol": {"r²SCAN+rVV10": 130, "rev-vdW-DF2": 120, "PBEsol": 130}, "in_plane_intensity_km_per_mol": {"PBEsol": 1500}, "bond_Å": {"r²SCAN+rVV10": 1.575, "rev-vdW-DF2": 1.589, "PBEsol": 1.583}, "force_constant_eV_per_Å2": 32.1}], "strongest_left_out_for_their_coupling": ["skeletal bend at Si on two F and two O"], "agreement": "rev-vdW-DF2's wavenumbers lie a mean 3.6% below r²SCAN+rVV10's, and it agrees on the order of 1 of 1 pair of bands 20 to 200 cm⁻¹ apart. PBEsol's wavenumbers lie a mean 2.0% below r²SCAN+rVV10's, and it agrees on the order of 1 of 1 pair of bands 20 to 200 cm⁻¹ apart.", "positions_Å": "Si85 -3.91 10.21 13.00; Si86 1.61 -18.46 13.00; Si87 0.69 -13.68 13.00; Si88 -0.23 -8.90 13.00; Si89 -1.15 -4.13 13.00; Si90 -2.07 0.65 13.00; Si91 -2.99 5.43 13.00; F120 -4.54 10.85 14.28; F121 0.98 -17.83 14.28; F122 0.06 -13.05 14.28; F123 -0.86 -8.27 14.28; F124 -1.78 -3.49 14.28; F125 -2.70 1.29 14.28; F126 -3.62 6.06 14.28; F127 2.17 -19.88 13.40; F128 1.26 -15.10 13.40; F129 0.33 -10.32 13.40; F130 -0.58 -5.54 13.40; F131 -1.50 -0.76 13.40; F132 -2.42 4.02 13.40; F133 -3.34 8.80 13.40"}, "run_times": ["r²SCAN+rVV10 relaxation in VASP, after a rough warm-up in PBEsol (133 atoms): 747 s on 32 vCPUs (AMD EPYC).", "r²SCAN+rVV10 force constants and dipole derivatives by finite differences in VASP, after a rough warm-up in PBEsol, 2 runs (133 atoms): 1,681 to 2,065 s each on 32 vCPUs (AMD EPYC, Intel Xeon).", "rev-vdW-DF2 relaxation in VASP, after a rough warm-up in PBEsol (133 atoms): 1,172 s on 16 vCPUs (AMD EPYC).", "rev-vdW-DF2 force constants and dipole derivatives by finite differences in VASP, after a rough warm-up in PBEsol, 2 runs (133 atoms): 1,260 to 1,723 s each on 16 vCPUs (Intel Xeon).", "PBEsol relaxation in VASP, after a rough warm-up in PBEsol (133 atoms): 333 s on 16 vCPUs (Intel Xeon).", "PBEsol force constants and dipole derivatives by finite differences in VASP, after a rough warm-up in PBEsol, 2 runs (133 atoms): 754 to 1,106 s each on 16 vCPUs (AMD EPYC).", "PBEsol Born charges by perturbation theory in VASP, after a rough warm-up in PBEsol (133 atoms): 4,472 s on 16 vCPUs (Intel Xeon)."]}